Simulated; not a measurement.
{"series": "Capture at the levels of Ta_Hf–v_Hf in Hf₀.₅Zr₀.₅O₂ in hafnia's polar orthorhombic form, with Hf and Zr in alternate (001) planes", "what_changes": "the charge", "about": "These values are gathered from the members' own records, and the series may have further members that aren't given here. A pair of members is compared in the methods that have both. The methods disagree on it if two put it in opposite orders, each by more than any stated margin, and it's otherwise too close to tell if one is within that margin. Signs are counted likewise. A percentage is null where the mean size is within the margin. Agreement between methods doesn't show that they're right.", "quantities": [{"quantity": "the level above the valence band, in eV", "methods_and_checks": ["DFT, in supercells of 120 to 224 sites, with the screened hybrid HSE06, r²SCAN with 1/ε∞ of exact exchange (DD-r²SCAN), the middle-range hybrid HISS and plain r²SCAN. Each has its own band edges and its own curves, along the line between the two charges' minima. A small v is a vacancy. HSE06's levels passed their lab check, missing 55 measured ones, mostly in Si, Ge and GaN, by 0.13 eV on average (10% of the gap), while HISS's and r²SCAN's failed it. HSE06's differences within a host missed by 0.14 eV, nearly their own mean size, its only three in oxides were about 0.4 eV too shallow, and no gate oxide or silicon nitride was checked."], "members": [{"member": "(+1/0)", "note": "Its own record has further notes.", "HSE06": 1.48, "DD-r²SCAN": 1.67}, {"member": "(0/-1)", "HSE06": 1.76, "DD-r²SCAN": 2.11, "HISS": 2.28, "r²SCAN": 0.97}, {"member": "(-2/-3)", "note": "-2 is never the stable charge. Its own record has further notes.", "HSE06": 1.56, "DD-r²SCAN": 2.01, "HISS": 2.19, "r²SCAN": 0.83}]}, {"quantity": "the mean of the two charges' relaxation energies, in eV", "methods_and_checks": ["DFT, in supercells of 120 to 224 sites, with the screened hybrid HSE06, r²SCAN with 1/ε∞ of exact exchange (DD-r²SCAN), the middle-range hybrid HISS and plain r²SCAN. Each has its own band edges and its own curves, along the line between the two charges' minima. A small v is a vacancy. These missed their lab check: 20 in HSE06, mostly in GaN, were too large by 0.17 eV on average (53% of their mean), as an offset and not a factor, though changes within a host were good to 28%."], "members": [{"member": "(+1/0)", "note": "Its own record has further notes.", "HSE06": 3.21, "DD-r²SCAN": 3.37, "HISS": 3.74, "r²SCAN": 2.57}, {"member": "(0/-1)", "note": "r²SCAN's rests on an extended curve.", "HSE06": 1.54, "DD-r²SCAN": 1.58, "HISS": 1.67, "r²SCAN": 1.27}, {"member": "(-2/-3)", "note": "-2 is never the stable charge. Its own record has further notes. r²SCAN's rests on an extended curve.", "HSE06": 1.53, "DD-r²SCAN": 1.64, "HISS": 1.76, "r²SCAN": 1.39}], "agreement": {"margin": 0.03, "all methods": {"on_each_member's_sign": {"disagree": 0}, "on_each_pair's_order": {"disagree": 0}}, "DD-r²SCAN against HSE06": {"on_each_member's_sign": {"disagree": 0}, "on_each_pair's_order": {"disagree": 0}, "mean_difference": 0.103, "mean_absolute_difference_as_percent_of_the_mean_size": 4.9, "mean_absolute_difference_in_changes_between_members_as_percent_of_their_mean_size": 7.1}, "HISS against HSE06": {"on_each_member's_sign": {"disagree": 0}, "on_each_pair's_order": {"disagree": 0}, "mean_difference": 0.297, "mean_absolute_difference_as_percent_of_the_mean_size": 14.2, "mean_absolute_difference_in_changes_between_members_as_percent_of_their_mean_size": 23.8}, "r²SCAN against HSE06": {"on_each_member's_sign": {"disagree": 0}, "on_each_pair's_order": {"disagree": 0}, "mean_difference": -0.35, "mean_absolute_difference_as_percent_of_the_mean_size": 16.7, "mean_absolute_difference_in_changes_between_members_as_percent_of_their_mean_size": 29.8}}}, {"quantity": "the classical barrier to capturing an electron, in eV, where the level is in the gap and the curves give one under 2.5", "methods_and_checks": ["DFT, in supercells of 120 to 224 sites, with the screened hybrid HSE06, r²SCAN with 1/ε∞ of exact exchange (DD-r²SCAN), the middle-range hybrid HISS and plain r²SCAN. Each has its own band edges and its own curves, along the line between the two charges' minima. A small v is a vacancy. These missed their lab check: half of 16 in HSE06 were 0.12 to 2.3 eV where the measured activation energy is under 0.09, so a high one doesn't show that the real capture is slow."], "members": [{"member": "(+1/0)", "note": "Its own record has further notes. HSE06's, DD-r²SCAN's, HISS's and r²SCAN's rest on an extended curve.", "HSE06": 0.01, "DD-r²SCAN": 0.0, "HISS": 0.03, "r²SCAN": 0.0}, {"member": "(0/-1)"}, {"member": "(-2/-3)", "note": "-2 is never the stable charge. Its own record has further notes."}]}, {"quantity": "the classical barrier to capturing a hole, in eV, where the level is in the gap and the curves give one under 2.5", "methods_and_checks": ["DFT, in supercells of 120 to 224 sites, with the screened hybrid HSE06, r²SCAN with 1/ε∞ of exact exchange (DD-r²SCAN), the middle-range hybrid HISS and plain r²SCAN. Each has its own band edges and its own curves, along the line between the two charges' minima. A small v is a vacancy. These missed their lab check: half of 16 in HSE06 were 0.12 to 2.3 eV where the measured activation energy is under 0.09, so a high one doesn't show that the real capture is slow."], "members": [{"member": "(+1/0)", "note": "Its own record has further notes."}, {"member": "(0/-1)", "note": "HSE06's, DD-r²SCAN's, HISS's and r²SCAN's rest on an extended curve.", "HSE06": 0.02, "DD-r²SCAN": 0.07, "HISS": 0.07, "r²SCAN": 0.01}, {"member": "(-2/-3)", "note": "-2 is never the stable charge. Its own record has further notes. HSE06's, DD-r²SCAN's, HISS's and r²SCAN's rest on an extended curve.", "HSE06": 0.0, "DD-r²SCAN": 0.06, "HISS": 0.04, "r²SCAN": 0.04}]}]}